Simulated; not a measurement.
{"film": "amorphous In–Ga–Zn oxide (In:Ga:Zn = 1:1:2)", "defect": "one H in an oxygen vacancy", "method": "Plane-wave PAW DFT in VASP 6.6.1, with the potentials In_d, Ga_d_GW, Zn, O and H, at 450 eV, in a periodic amorphous cell of about 72 metal atoms, made self-consistent at the one k-point (¼, ¼, ¼). Each run begins with a rough one in PBEsol, which in a charged cell gives a BRMIX warning, as it starts from neutral atoms. Every run is a single point at a structure that r²SCAN relaxed in our DFT code, in a cell that a learned potential had quenched. A defect's structure is a minimum from a search about one site. It needn't be the lowest there, nor its charge the stable one. The cell has one defect for about 100 O, and a uniform background cancels any charge. Its O are matched to the perfect film's by the least movement, which also names any vacant site, and a distance from the defect is from the nearest of that site and its H. r²SCAN and LAK are meta-GGAs, and HSE06 is a screened hybrid. A quadrupole coupling, as NMR sees it, is C_Q = eQV_zz/h, where V_zz is the largest principal value in size of the electric field gradient at the nucleus, with the atoms at rest and no spin. η is that tensor's asymmetry, from 0 to 1, and near 1 the sign of C_Q means little. Q is 2.85783 for ²H, −25.58 for ¹⁷O, 772 for ¹¹⁵In, 107 for ⁷¹Ga and 122 for ⁶⁷Zn, in mb (Pyykkö, Mol. Phys. 116, 1328, 2018), the last good to 8%. The cores are frozen, so their polarisation is left out. The atoms described are any H, any hydroxyl's O, the nearest metal to any H on metal and, where electrons are trapped, the nearby metal or pair of metals whose spheres gain most s electrons in r²SCAN. Beside an H, those must also match the metals that hold the electrons in our DFT code. If that leaves no O or no metal, the most changed one is added, which is that within 4 Å whose 1s level the defect moves most, up or down. In, Ga and Zn count as bonded to O within 2.65, 2.35 and 2.5 Å, and to H within 2.45, 2.2 and 2.25, and H to O within 1.3.", "film's_making": "The film is modelled by 8 cubic, periodic and stoichiometric cells of 162 atoms, with no surface and no hydrogen of their own. A learned potential cooled each from a melt, at 30 K/ps from 1,900 to 700 K, at no pressure. Most compositions were cooled more slowly, but those like this one then tend to crystallise. r²SCAN relaxed the cells to zero pressure, though a cube keeps a shear stress of about 1 GPa, and aged them: it put a vacancy (neutral, and +2) or a proton at each O, or a hydride beside each metal atom, relaxed, undid that and relaxed again, and kept any form that was over 0.04 eV lower with no O–O or metal–metal bond. A wider search can still find lower ones. A sputtered or ALD film isn't made so, and its structure may differ.", "known_errors": "Against PySCF's r²SCAN with all electrons in 11 small molecules, the gradients at In, Ga and Zn were on average 10 to 12% too small with the usual potentials, and 2 to 4% with semicore ones, which free the next s and p shells. With either they were about 4% too small at O, and 3% too large at H. In four cells of amorphous InGaZnO₄, semicore potentials raised In's by 10%, Ga's by 9% and Zn's by 4%. No value here is corrected for that. In five defects' cells with the usual potentials, a cutoff of 600 eV or four k-points moved an element's in r²SCAN by under 1% on average. No larger cell was tried, and no second code has repeated a film.", "lab_check": "Against seven measured couplings of Zn, Ga and O in crystalline oxides and hydroxides, r²SCAN's median miss was 20%, which misses our bar of 15%, LAK's 20% and HSE06's 18%. r²SCAN's were 20 to 26% too small at three Ga, 43% at the one Zn, and up to 17% too large at three O. With semicore potentials, which we tried afterwards, its median miss was 18%. We found none at In or H, or in a film.", "series": "Quadrupole couplings: single H atoms in oxygen vacancies in amorphous In–Ga–Zn oxide (In:Ga:Zn = 1:1:2)", "cell": {"name": "cell 5, site 118", "atoms_with_no_defect": "In18 Ga18 Zn36 O90", "side_Å": 12.83, "film's_density_g/cm³": 5.67}, "charge": "−1", "hydrogen_is": "H on metal", "metals_about_the_vacant_site_in_the_perfect_film": "InGaZn", "atoms_within_4_Å_of_the_defect_or_described_below,_by_their_numbers_in_this_cell,_xyz_in_Å": "the vacant site: -0.30 -0.34 0.53; H 161: 0.00 0.00 0.00; Ga 22: -0.76 1.31 0.33; In 0: 0.39 -1.79 -1.00; Zn 61: -1.96 -0.70 2.24; O 128: 0.79 -2.54 1.09; O 145: -1.39 1.37 2.06; O 124: -2.56 1.12 -0.33; O 122: -1.55 -1.40 -2.03; O 89: -2.76 -1.85 0.93; O 111: 0.09 2.94 0.18; O 74: 2.00 1.33 1.82; O 160: 2.28 1.29 -1.49; Zn 41: -2.96 -0.90 -0.89; O 149: -0.64 -0.85 3.62; Ga 23: 2.95 1.17 0.24; Zn 47: 0.79 -2.11 2.98; Zn 70: 2.77 -0.70 -1.79; O 80: 3.73 -0.46 -0.08; Zn 46: 1.15 3.13 1.80; In 1: -0.66 1.33 4.02; O 101: -3.65 0.27 2.42", "about_this_form": ["A wider search in r²SCAN has since found a lower form at this site and charge.", "In r²SCAN this form's highest filled level lies over the conduction edge or within 0.3 eV of it, so in a larger cell the band may take its electrons.", "Its H is bonded as at charge +1, and metals nearby trap the two further electrons. Except in Ga-rich films with no In, such forms nearly always lie over their site's form at +1 in HSE06, even with the Fermi level at the conduction edge."], "nuclei": [{"nucleus": "²H of atom 161", "is": "an H on metal", "neighbours_(and_how_many_O_each_metal_has)": "Ga at 1.55 Å (3 O), In at 2.09 Å (3 O); nearest O at 2.81 and 2.84 Å", "C_Q_MHz": {"r²SCAN": 0.095, "LAK": 0.1, "HSE06": 0.096}, "η": {"r²SCAN": 0.04, "LAK": 0.05, "HSE06": 0.04}}, {"nucleus": "¹⁷O of atom 145", "is": "the most changed O within 4 Å", "neighbours_(and_how_many_O_each_metal_has)": "Ga at 1.84 Å (3 O), In at 2.09 Å (5 O), Zn at 2.16 Å (4 O), In at 2.39 Å (7 O)", "from_the_defect_Å": 2.54, "in_the_perfect_film": "Ga at 1.87 Å (4 O), In at 2.09 Å (5 O), In at 2.21 Å (7 O), Zn at 2.44 Å (5 O)", "moved_from_there_Å": 0.35, "in_the_perfect_film_in_r²SCAN": {"C_Q_MHz": 4.77, "η": 0.58}, "C_Q_MHz": {"r²SCAN": -3.4, "LAK": -3.22, "HSE06": -3.56}, "η": {"r²SCAN": 0.85, "LAK": 0.9, "HSE06": 0.82}}, {"nucleus": "⁷¹Ga of atom 22", "is": "the nearest metal to an H on metal", "neighbours": "O at 1.84, 1.85 and 1.92 Å; H at 1.55 Å; nearest metal Ga at 2.99 Å", "from_the_defect_Å": 1.55, "in_the_perfect_film": "O at 1.78, 1.84, 1.87 and 1.93 Å; nearest metal Zn at 2.79 Å", "moved_from_there_Å": 0.12, "in_the_perfect_film_in_r²SCAN": {"C_Q_MHz": -24.1, "η": 0.49}, "C_Q_MHz": {"r²SCAN": -20.6, "LAK": -20.3, "HSE06": -21.0}, "η": {"r²SCAN": 0.92, "LAK": 0.93, "HSE06": 0.94}}, {"nucleus": "¹¹⁵In of atom 0", "is": "a metal with a share of the trapped electrons", "neighbours": "O at 2.22, 2.26 and 2.29 Å; H at 2.09 Å; nearest metal Zn at 2.74 Å", "from_the_defect_Å": 2.09, "in_the_perfect_film": "O at 2.05, 2.09, 2.11, 2.14 and 2.20 Å; nearest metal Zn at 2.95 Å", "moved_from_there_Å": 1.18, "s_electrons_gained_in_r²SCAN": 0.21, "in_the_perfect_film_in_r²SCAN": {"C_Q_MHz": 390, "η": 0.23}, "C_Q_MHz": {"r²SCAN": -209, "LAK": -220, "HSE06": -226}, "η": {"r²SCAN": 0.91, "LAK": 0.84, "HSE06": 0.91}}], "other_atoms_within_4_Å": {"columns": "the atom (and its neighbours), its distance from the defect in Å, C_Q in MHz in the perfect film in r²SCAN, the same here in r²SCAN, LAK and HSE06, and η here in r²SCAN", "rows": ["Zn 61 (4 O, was 5 O) 2.40 22.2 34.8 35.5 35.3 0.57", "O 128 (InGaZn) 2.51 4.50 5.15 4.79 5.40 0.24", "O 124 (In2GaZn) 2.81 -2.17 -1.75 -1.69 -1.81 0.69", "O 122 (InGaZn) 2.91 5.44 5.58 5.12 5.78 0.57", "O 89 (InGaZn2) 2.92 -3.00 -3.37 -3.15 -3.55 0.92", "O 111 (Ga2Zn) 2.95 4.11 4.44 4.15 4.58 0.38", "O 74 (GaZn2) 3.01 5.33 4.81 4.50 4.94 0.57", "O 160 (InGaZn) 3.01 5.41 5.33 4.88 5.54 0.81", "Zn 41 (4 O) 3.07 -29.4 -28.3 -28.5 -29.7 0.10", "O 149 (In2Zn2) 3.15 3.02 2.41 2.26 2.51 0.52", "Ga 23 (4 O) 3.18 -20.8 -15.1 -15.0 -15.9 0.65", "Zn 47 (4 O) 3.21 -20.3 -19.3 -19.6 -20.4 0.43", "Zn 70 (3 O, was 4 O) 3.37 -22.9 -11.4 -11.4 -11.7 0.88", "O 80 (GaZn2) 3.76 4.39 4.19 3.82 4.43 0.38", "Zn 46 (4 O) 3.79 -10.6 -9.6 -9.7 -9.8 0.55", "In 1 (5 O) 3.88 213 227 224 240 0.63", "O 101 (In3Zn) 3.89 -1.94 2.69 2.62 2.79 0.65"]}, "run_times": ["r²SCAN ground state, with core levels and field gradients, in VASP, 2 runs (162 atoms): 559 to 616 s each on 16 vCPUs (AMD EPYC, Intel Xeon).", "LAK ground state, with core levels and field gradients, in VASP (162 atoms): 901 s on 16 vCPUs (AMD EPYC).", "HSE06 ground state, with core levels and field gradients, in VASP (162 atoms): 2,957 s on 16 vCPUs (AMD EPYC)."]}